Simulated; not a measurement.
{"formula": "NbZn3", "space_group": "Pm-3m", "property": "optical response and colour of a metal", "method": {"name": "r²SCAN", "program": "dft", "known_error": "In our tests on 21 metals, its reflectance near 633 nm missed the measured one by 4 percentage points in the median, but by 19 to 28 in copper, TiN and AuAl₂, and in an earlier test by 38 in VN."}, "notes": ["The spectrum is that of independent particles, without local fields or spin–orbit coupling. The free electrons' damping isn't calculated, but taken as 0.1 eV. The transitions between bands are smeared by 0.1 eV, and their lifetimes, which would smooth peaks and dips, are left out.", "A reflectance is a flat surface's at normal incidence, and the colour is that of its mirror reflection in daylight. They and ε are means over polarisations. The film is free-standing and has that mean ε, and the sunlight is AM1.5G. The sphere is far smaller than the wavelength, and a value for a range is a mean over photon energy. The dip is the lowest clear local minimum from 390 to 750 nm, and its place is only rough.", "The lowest plasmon is taken as the first energy at which ε₁ rises through zero with an ε₂ under 2, or under 5 if that zero is sharp. The strongest peak of energy loss can lie far higher. Over 8 eV ε₁ often grazes zero, so the plasmon can be many eV wide, and another zero could have counted. Its energy hasn't been tested against measurement."], "structure": {"cell": {"a": 3.901}, "sites": [["Nb", "1a", 0, 0, 0], ["Zn", "3c", 0, 0.5, 0.5]], "relaxed_in": "r²SCAN", "starting_structure": "a measured one from the Crystallography Open Database"}, "values": {"unscreened_plasma_energy_of_free_electrons_eV": 4.61, "lowest_plasmon_eV": 15.1, "interband_onset_eV": null, "reflectance_percent": {"450 nm": 40, "550 nm": 36, "633 nm": 37, "650 nm": 39}, "permittivity_at_633_nm": {"ε1": 3.5, "ε2": 9.8}, "dip_in_reflectance": {"wavelength_nm": 600, "reflectance_percent": 36}, "interband_ε2": {"0.5 eV": 13, "0.75 eV": 18, "1 eV": 23, "1.25 eV": 17, "1.5 eV": 14, "2 eV": 9.4, "3 eV": 15, "5 eV": 14}, "colour_CIELAB": {"L*": 67, "a*": 3, "b*": -5, "C*": 6}, "sunlight_absorbed_by_an_opaque_piece_percent": 52, "daylight_through_a_10_nm_film_percent": 40, "absorption_of_a_small_sphere_in_water_um2_per_um3": {"400 to 700 nm": 13, "700 to 1350 nm": 8.4}, "mean_interband_ε2_from_800_to_2500_nm": 18}, "ground_state": {"method": "r²SCAN", "program": "dft", "energy_above_hull_meV_per_atom": 0, "magnetic_order": "none"}, "notes_on_the_results": {"notes": ["The mean ε₁ first rises through zero at 1.46 eV, but with an ε₂ of 15 that is too damped to count as a plasmon. The lowest zero that is sharp, or has little loss, is the plasmon at 15.10 eV.", "Up to 8 eV, the mean ε₂ of the transitions between bands has local peaks of 23 at 1.0 eV, 16 at 3.1 eV, 20 at 5.3 eV and 20 at 6.0 eV. It is already over 1 at 0.3 eV, the lowest energy that is looked at, so no onset is given. A clear window, in which it stays under 1 just above the plasmon, is looked for only where the plasmon lies under 5 eV.", "Between 0.5 and 5 eV, a small sphere of it in water absorbs with its most prominent peak at 4.04 eV, where its cross-section for each volume is 39 μm² per μm³ and ε is 1.4 + 8.2i. The sphere's plasmon needs ε₁ near −3.5 and a small ε₂."]}, "run_times": {"this_property": ["r²SCAN single point with independent-particle optics (4 atoms, 11×11×11 k-mesh, 24 empty bands): 32 s on 4 vCPUs (AMD EPYC)."]}}